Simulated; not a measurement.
{"formula": "RbAmS2", "space_group": "R-3m", "property": "relaxed structure and formation energy", "method": {"name": "r²SCAN+rVV10", "program": "dft", "known_error": "On compounds of Pa to Cm in our tests, with or without rVV10, it missed over 50 measured formation enthalpies by 0.07 to 0.08 eV per atom and 147 volumes by 2.2% on average."}, "notes": ["DFT took every step of the relaxation. No distortion of lower symmetry was looked for, except any that an order of spins or orbitals brings, so the crystal may be unstable against one.", "The values with spin–orbit coupling rest on a further run, with no atom moved and the spins started along c. All the others leave it out. With Pa to Cm we haven't tested the coupling's effect on the formation energy against measurement, and it can differ much between functionals and between programs.", "The hull is built from a list of measured and predicted phases of these elements, in the same method. Most of those were relaxed by a learned potential and then loosely by DFT, which in a few left the potential's cell as it was.", "In our tests the cohesive energies of Th to Cm missed by up to 1 eV per atom.", "The density takes Am's mass number as 243.", "The states at the Fermi level are averaged over about 0.1 eV.", "Nearly all the compounds of Am from which the hull is built are copies of like elements' compounds, so a missing competing phase is likelier than usual.", "A partly filled 5f shell has several states in r²SCAN, and a calculation can end in one that is up to 0.1 eV per atom above the lowest, with another gap and another ranking of the magnetic orders. In our tests against measurement, r²SCAN bound trivalent americium too weakly, by about 0.8 eV for each Am atom, and tetravalent by 0.4. So it can make americium divalent where it really isn't.", "The moments on americium are the spins alone, without the orbital moment. In trivalent americium, the usual kind, the orbital moment cancels the spin, so americium may really have no moment.", "Americium has no stable isotope, so this crystal is radioactive.", "r²SCAN puts the filled 5f levels of americium too high and the empty ones too low, which can close a gap, and then makes its magnetic order unreliable.", "r²SCAN+rVV10 can give a metal moments that are too large, or that the real one lacks, and can choose the wrong order."], "caution": "Some of these results are doubtful; see the notes after them.", "structure": {"cell": {"a": 4.17, "c": 22.522}, "sites": [["Rb", "3a", 0, 0, 0], ["Am", "3b", 0, 0, 0.5], ["S", "6c", 0, 0, 0.231]], "relaxed_in": "r²SCAN+rVV10", "before_relaxation": {"source": "a guess, made by putting other elements into another crystal's structure, with its cell estimated from like compounds, by learned potentials and a fit to DFT's volumes", "space_group": "R-3m", "cell": {"a": 4.171, "c": 22.803}, "sites": [["Rb", "3a", 0, 0, 0], ["Am", "3b", 0, 0, 0.5], ["S", "6c", 0, 0, 0.2309]]}}, "values": {"formation_energy_eV_per_atom": -1.881, "energy_above_hull_meV_per_atom": 0, "cohesive_energy_eV_per_atom": 4.28, "band_gap_eV": 0.0, "states_at_fermi_level_per_eV_per_atom": 0.58, "unenhanced_sommerfeld_coefficient_mJ_per_K2_per_mol_of_atoms": 1.36, "density_g_per_cm3": 5.77, "volume_Å3_per_atom": 28.27, "magnetic_order": "ferromagnetic", "kind_of_order_is_decided_in_this_method": false, "net_moment_μB_per_formula_unit": 6.0, "formation_energy_with_spin_orbit_eV_per_atom": -1.918, "band_gap_with_spin_orbit_eV": 0.0, "states_at_fermi_level_with_spin_orbit_per_eV_per_atom": 0.59, "dimensions_of_bonding": 3, "is_polar": false, "nearest_neighbours_Å": {"Am–S": 2.81, "Rb–S": 3.33}, "neighbours": {"Rb": "6 S at 3.33 Å [RbS₆ octahedron, angles 77 to 103°]", "Am": "6 S at 2.81 Å [AmS₆ octahedron, angles 84 to 96°]", "S": "3 Am at 2.81 Å and 3 Rb at 3.33 Å"}, "lowest_mixture_of_other_formulas": [{"formula": "RbAm2S3", "space_group": "P6_3/mmc", "share_of_atoms": 0.75, "formation_energy_eV_per_atom": -2.049, "structure_is_by_analogy": true}, {"formula": "Rb2S2", "space_group": "P-62m", "share_of_atoms": 0.25, "formation_energy_eV_per_atom": -1.103, "structure_is_from": "the Materials Project"}], "energy_above_that_mixture_meV_per_atom": -68}, "notes_on_the_results": {"notes": ["Through its 6 S, Am shares edges with 6 Am. That count leaves out Rb.", "The formation energy is relative to bcc Rb, double hcp Am (antiferromagnetic in r²SCAN+rVV10, unlike the real metal) and orthorhombic S₈.", "Another structure of this formula, one built by analogy with a form of CsNdS₂, in space group P6_3/mmc, lies 1 meV per atom above the crystal, which counts as a tie, and has nearly the same volume.", "The relaxed crystal is itself among the listed phases, one built by analogy with a form of RbCeS₂.", "The magnetic order is undecided, since the lowest states are too close to rank with confidence."]}, "run_times": {"relaxation_and_ground_state": ["r²SCAN+rVV10 single point, 8 runs (spin-polarised): from 13 s (4 atoms, 400 k-points, light settings) to 28 s (4 atoms, 100 k-points) on 4 vCPUs, summing to 2.8 min.", "r²SCAN+rVV10 single point, 9 runs (spin-polarised): from 11 s (8 atoms, 200 k-points, light settings) to 79 s (16 atoms, 400 k-points, light settings) on 16 vCPUs (Intel Xeon), summing to 4.2 min.", "r²SCAN+rVV10 relaxation, 2 runs (4 atoms, spin-polarised): 30 s (392 k-points, 5 steps) and 64 s (2,048 k-points, 4 steps) on 16 vCPUs (Intel Xeon).", "r²SCAN+rVV10 single point with band energies, 2 runs (4 atoms, 2,048 k-points, spin-polarised): 23 s (bands at 213 k-points) and 38 s (bands at 8 k-points) on 16 vCPUs (Intel Xeon).", "r²SCAN+rVV10 single point with density of states (4 atoms, 1,372 k-points, spin-polarised): 27 s on 16 vCPUs (Intel Xeon).", "r²SCAN+rVV10+SOC single point with density of states (4 atoms, 1,372 k-points): 2.1 min on 16 vCPUs (Intel Xeon).", "Together these used 2.7 vCPU-hours."]}}